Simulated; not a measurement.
{"formula": "CoHPO3·H2O", "space_group": "Pca2_1", "property": "Bader charges", "method": {"name": "r²SCAN+U+rVV10 (U = 2.3 eV on Co), with Bader's analysis of the density", "program": "our DFT code", "known_error": "In our tests on over 100 crystals, our DFT code's and VASP's mean charges of an element differed by 0.01 e in the median, and by about 0.3 e at most, in perchlorates, where our DFT code's match a calculation with all the electrons."}, "notes": ["Sites are numbered by element in the order of the structure's list, and are given only where an element's atoms differ by 0.05 e or more.", "A Bader charge is not an oxidation state: in a salt it's usually smaller, and in an alloy it also counts how the atoms share the space.", "Our own script averages the atoms' charges, and gives any maximum of the density on a bond between two like atoms of a non-metal or metalloid to those atoms.", "The remaining notes are on the crystal's structure and ground state.", "In our tests on oxides, the gap in r²SCAN with a U missed measured ones by 0.5 eV on average, and was about as often too wide as too narrow.", "r²SCAN+U+rVV10 can choose the wrong magnetic order, or give one to a crystal that really has none."], "caution": "The crystal's structure or ground state is in some doubt; see the notes after the results.", "values": {"mean_charges_e": {"Co": 1.48, "H": 0.24, "P": 3.67, "O": -1.46}, "charges_of_unlike_sites_e": {"H1": -0.58, "H2": 0.64, "H3": 0.64, "H4": 0.66, "H5": 0.63, "H6": -0.58, "O1": -1.52, "O2": -1.28, "O3": -1.27, "O4": -1.53, "O5": -1.52, "O6": -1.53, "O7": -1.52, "O8": -1.53}, "mean_basin_volumes_Å3": {"Co": 9.2, "H": 4.4, "P": 3.6, "O": 15.2}}, "structure": {"cell": {"a": 8.97, "b": 7.781, "c": 10.087}, "sites": [["Co", "4a", 0.0944, 0.1257, 0], ["Co", "4a", 0.0925, 0.1315, 0.3557], ["H", "4a", 0.0139, 0.7323, 0.1783], ["H", "4a", 0.044, 0.5827, 0.5163], ["H", "4a", 0.0641, 0.4011, 0.2109], ["H", "4a", 0.1307, 0.4686, 0.0059], ["H", "4a", 0.1368, 0.4576, 0.3493], ["H", "4a", 0.2207, 0.742, 0.7594], ["P", "4a", 0.0918, 0.1359, 0.6772], ["P", "4a", 0.2471, 0.7664, 0.8953], ["O", "4a", 0.0068, 0.9625, 0.6757], ["O", "4a", 0.0573, 0.387, 0.0457], ["O", "4a", 0.0596, 0.3857, 0.308], ["O", "4a", 0.1105, 0.8747, 0.4048], ["O", "4a", 0.1126, 0.8646, 0.9511], ["O", "4a", 0.1858, 0.1568, 0.8031], ["O", "4a", 0.1861, 0.1644, 0.5524], ["O", "4a", 0.23, 0.5909, 0.4589]], "relaxed_in": "r²SCAN+U+rVV10 (U = 2.3 eV on Co)", "starting_structure": "a measured one from the Crystallography Open Database"}, "ground_state": {"method": "r²SCAN+U+rVV10", "program": "our DFT code", "energy_above_hull_meV_per_atom": 11, "magnetic_order": "antiferromagnetic"}, "notes_on_the_results": {"notes": ["The remaining notes are on the crystal's structure and ground state.", "The lowest calculated mixture of competing phases rests on the fitted energy of Co, with which that metal's compounds are usually off by 0.1 eV for each of its atoms, and seldom by over 0.3. Alloys and other metal-rich compounds of Co are left out in r²SCAN+U+rVV10, and one of them might lower the mixture."]}, "run_times": {"this_property": ["Our DFT code, r²SCAN+U+rVV10 single point with Bader charges (72 atoms, 72 k-points, spin-polarised): 4.6 min on 16 vCPUs (AMD EPYC)."]}}